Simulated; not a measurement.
{"formula": "RbNa3Ag2Bi2", "space_group": "Pm", "property": "Bader charges", "method": {"name": "r²SCAN+rVV10, with Bader's analysis of the density", "program": "our DFT code", "known_error": "In our tests on over 100 crystals, our DFT code's and VASP's mean charges of an element differed by 0.01 e in the median, and by about 0.3 e at most, in perchlorates, where our DFT code's match a calculation with all the electrons."}, "notes": ["A Bader charge is not an oxidation state: in a salt it's usually smaller, and in an alloy it also counts how the atoms share the space.", "Our own script averages the atoms' charges, and gives any maximum of the density on a bond between two like atoms of a non-metal or metalloid to those atoms.", "The values leave out spin–orbit coupling.", "The remaining notes are on the crystal's structure and ground state.", "The ground state's two gaps alone don't show whether spin–orbit coupling has inverted the bands.", "With spin–orbit coupling a gap in r²SCAN+rVV10 is usually too narrow, unless the bands are inverted, so it needn't be nearer the real one than the gap without."], "caution": "The crystal's structure or ground state is in some doubt; see the notes after the results.", "values": {"mean_charges_e": {"Rb": 0.69, "Na": 0.8, "Ag": -0.34, "Bi": -1.21}, "mean_basin_volumes_Å3": {"Rb": 28.3, "Na": 11.9, "Ag": 31.9, "Bi": 56.2}}, "structure": {"cell": {"a": 5.986, "b": 5.823, "c": 7.026, "beta": 101.28}, "sites": [["Rb", "1a", 0, 0, 0], ["Na", "1a", 0.3923, 0, 0.6638], ["Na", "1b", 0.1109, 0.5, 0.3458], ["Na", "1b", 0.7502, 0.5, 0.6671], ["Ag", "2c", 0.5666, 0.2531, 0.1901], ["Bi", "1a", 0.8462, 0, 0.4789], ["Bi", "1b", 0.3161, 0.5, 0.8808]], "relaxed_in": "r²SCAN+rVV10", "starting_structure": "a calculated one from the Open Quantum Materials Database"}, "ground_state": {"method": "r²SCAN+rVV10", "program": "our DFT code", "energy_above_hull_meV_per_atom": 54, "magnetic_order": "none"}, "notes_on_the_results": {"notes": ["The remaining notes are on the crystal's structure and ground state.", "At its size, the gap in r²SCAN+rVV10 is typically 20 to 40% too narrow, by our tests, and can be under half the real one."]}, "run_times": {"this_property": ["Our DFT code, r²SCAN+rVV10 single point with Bader charges (8 atoms, 160 k-points): 19 s on 4 vCPUs (AMD EPYC)."]}}